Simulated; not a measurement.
{"formula": "TlBa2CuO5", "space_group": "P4/mmm", "property": "magnetic moments under pressure", "method": {"name": "r²SCAN, from cells of slightly less and more volume with the shape and atoms relaxed, at 0 K", "program": "dft", "known_error": "In our tests of r²SCAN on three strongly magnetic metals, the net moment's fall with pressure was within 12% of the measured one in two of them, but three times too small in YFe₂, and in 29 crystals whose d ln m/d ln V was 1 or more, another meta-GGA found no magnetic order in half, and typically differed by a factor of two in the rest."}, "notes": ["The values leave out spin–orbit coupling.", "The remaining notes are on the crystal's structure and ground state.", "r²SCAN binds monovalent Cu in oxides too weakly against divalent Cu and the metal, by about 0.1 eV for each Cu atom in our test against measurement. So it makes Cu₂O unstable against CuO and Cu, though the real one is stable.", "Without a U, r²SCAN can turn an insulating oxide or halide with moments into a metal.", "r²SCAN can give a metal moments that are too large, or that the real one lacks, and can choose the wrong order."], "caution": "Some of these results are doubtful; see the notes after them.", "values": {"log_moment_slope_with_log_volume": 5.92, "hydrostatic_bulk_modulus_GPa": 99.5}, "structure": {"cell": {"a": 3.776, "c": 9.682}, "sites": [["Tl", "1a", 0, 0, 0], ["Ba", "2h", 0.5, 0.5, 0.2817], ["Cu", "1b", 0, 0, 0.5], ["O", "1c", 0.5, 0.5, 0], ["O", "2e", 0, 0.5, 0.5], ["O", "2g", 0, 0, 0.2116]], "relaxed_in": "r²SCAN", "starting_structure": "a calculated one from the Materials Project"}, "ground_state": {"method": "r²SCAN", "program": "dft", "energy_above_hull_meV_per_atom": 67, "magnetic_order": "ferromagnetic", "kind_of_order_is_decided_in_this_method": false}, "notes_on_the_results": {"notes": ["With 2% less and more volume (steps of 0.02 in ln V), and the shape and atoms relaxed, in the same magnetic order, the pressure changes by +2.11 and −1.87 GPa, which is a bulk modulus of 99.5 GPa. Each 1% of volume changes a by 0.31% and c by 0.38%.", "The integral of the spin density's size, which is 0.06 μB per atom, changes by −9.02% when squeezed and by +14.66% when stretched, so d ln m/d ln V is 5.92. The net moment changes by −0.007 and −0.006 μB per formula unit.", "Its elastic constants didn't settle whether the structure is mechanically stable, and these results are for it with its symmetry kept.", "The remaining notes are on the crystal's structure and ground state.", "The magnetic order is undecided, since the lowest states are too close to rank with confidence."]}, "run_times": {"this_property": ["r²SCAN relaxation in a fixed cell, 5 runs (9 atoms, 648 k-points, spin-polarised): from 19 s (3 steps) to 23 s (4 steps) on 16 vCPUs (AMD EPYC), summing to 1.8 min."]}}